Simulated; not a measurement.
{"material": "amorphous Ge₀.₅Hf₀.₅O₁.₄₅N₀.₃₆ on GaN", "family": "amorphous insulators on GaN and silicon carbide", "design": {"channel": "GaN", "host": "Hf", "guest": "Ge", "share": 0.5, "nitrogen": 0.2}, "what": "one cell of amorphous Ge₀.₅Hf₀.₅O₁.₄₅N₀.₃₆", "formula": "Hf19Ge19N14O55", "method": "Quenched from the melt with the learned potential PET-MAD, which also gave the vibrations, and relaxed with its cell in r²SCAN (our DFT code). The gap with vibrations is from one snapshot, so its difference from the gap at rest is noisy. A gap is at Γ. It passes over one filled level for every 20 anions, and up to as many empty ones that are spread over fewer than ten atoms. The optical permittivity is from r²SCAN in VASP.", "check_against_measurements": {"summary": "Barriers for holes were compared with 18 photoemission values from three groups, mostly of simple oxides on GaN. A change of insulator within one group's values was 0.63 eV off, against 1.03 eV for predicting no change, but among the metal oxides alone it was hardly better than predicting no change. Barriers for electrons failed the same check (1.6 eV off, no better than no change), and oxynitrides, the interface's own dipole and the other properties are unchecked.", "properties": {"barrier for holes": {"bar": "missed, with an error in a change of 0.63 eV, where 0.5 was allowed and predicting no change gives 1.03", "least_change_taken_as_resolved": "0.65 eV"}}, "failed": {"barrier for electrons": "an error in a change of 1.63 eV, against a bar of 0.50 and 1.60 for predicting no change"}}, "known_limit": "Against 12 measured cases on GaN and SiC, ten of this method's conduction edges were within about 0.8 eV, as often high as low. MgO's was about 3 eV too low, and that of an oxide of Al and Ti 1.5 eV too high. So a change in the barrier for electrons between insulators was no better than predicting none.", "caveats": ["By our own rule, a cell is partly crystallised if its cations' strongest Bragg peak is over half a perfect crystal's. Glassy ones have 0.15 to 0.4 of it, and some lie between.", "The hybrid's gaps of these glasses can miss those of real films by about 2 eV either way. Silica's is 9.9 eV against a measured 8.9 (Afanas'ev and Stesmans, 2000), and MgO's barriers on GaN are 2.3 eV for holes and 0.1 for electrons, against a measured 1.2 and 2.8 (Supardan and colleagues, 2019)."], "quench_ps": 14.4, "partly_crystallised": false, "density_g_cm3": 6.452, "optical_permittivity_zz": 3.713, "gap_ev": {"r2scan": 3.127, "hse06": 4.118, "dielectric_dependent_pbe0": 5.038, "dielectric_dependent_pbe0_with_vibrations": 4.85}, "cations": {"Ge": {"anions_around": 4.105, "median_bond_angstrom": 1.803}, "Hf": {"anions_around": 6.158, "median_bond_angstrom": 2.129}}, "largest_force_left_ev_angstrom": 0.052, "structure_from_learned_potential": {"lattice_angstrom": [[11.513, 0.0, 0.0], [0.0, 11.513, 0.0], [0.0, 0.0, 11.513]], "sites_fractional": [["Hf", 0.1455, 0.3436, 0.8786], ["Hf", 0.0097, 0.1558, 0.6892], ["Ge", 0.4428, 0.7723, 0.5106], ["O", 0.5446, 0.1815, 0.493], ["O", 0.6491, 0.841, 0.1725], ["Hf", 0.3727, 0.7218, 0.758], ["O", 0.3154, 0.0853, 0.17], ["Ge", 0.9977, 0.1534, 0.3859], ["N", 0.4482, 0.8032, 0.3508], ["O", 0.0817, 0.9837, 0.9687], ["O", 0.2207, 0.8931, 0.813], ["Hf", 0.321, 0.0459, 0.7769], ["O", 0.7252, 0.8832, 0.7081], ["Hf", 0.5001, 0.4081, 0.1949], ["N", 0.822, 0.603, 0.7532], ["O", 0.1299, 0.3058, 0.707], ["O", 0.4945, 0.022, 0.7602], ["O", 0.6908, 0.9944, 0.4278], ["O", 0.664, 0.361, 0.1267], ["Ge", 0.6371, 0.461, 0.4836], ["O", 0.7432, 0.3512, 0.5096], ["Ge", 0.9327, 0.7199, 0.7266], ["N", 0.3888, 0.9945, 0.9666], ["N", 0.8171, 0.7985, 0.3609], ["O", 0.2821, 0.1872, 0.8715], ["Hf", 0.6318, 0.8546, 0.344], ["Hf", 0.2806, 0.5348, 0.0446], ["Hf", 0.8789, 0.6533, 0.4489], ["O", 0.3697, 0.373, 0.0819], ["Ge", 0.9091, 0.8211, 0.2304], ["Ge", 0.2582, 0.3777, 0.3716], ["O", 0.8507, 0.0622, 0.8472], ["O", 0.2792, 0.9791, 0.3634], ["N", 0.244, 0.4306, 0.5212], ["O", 0.4418, 0.5798, 0.1426], ["O", 0.1711, 0.2541, 0.0432], ["Ge", 0.0678, 0.9133, 0.8332], ["O", 0.7324, 0.2253, 0.3125], ["O", 0.9409, 0.1683, 0.084], ["Hf", 0.0533, 0.3006, 0.1624], ["Ge", 0.9119, 0.4722, 0.7409], ["O", 0.9397, 0.0191, 0.4242], ["O", 0.4693, 0.8027, 0.8961], ["O", 0.0516, 0.8809, 0.2385], ["Ge", 0.2445, 0.1154, 0.3031], ["Ge", 0.5274, 0.952, 0.8898], ["O", 0.9233, 0.4158, 0.1489], ["Ge", 0.8885, 0.1754, 0.941], ["O", 0.3731, 0.4581, 0.3135], ["N", 0.5107, 0.4207, 0.5722], ["Ge", 0.5152, 0.2645, 0.613], ["O", 0.9777, 0.497, 0.6004], ["O", 0.3828, 0.221, 0.6674], ["O", 0.8807, 0.5145, 0.3415], ["O", 0.4879, 0.2456, 0.2427], ["Hf", 0.3667, 0.6473, 0.2832], ["Hf", 0.1251, 0.5749, 0.5763], ["O", 0.5327, 0.6627, 0.7175], ["O", 0.0113, 0.4528, 0.8519], ["O", 0.0564, 0.2053, 0.5184], ["N", 0.9324, 0.8223, 0.8506], ["O", 0.0113, 0.9854, 0.7071], ["O", 0.8394, 0.1244, 0.6064], ["Hf", 0.7973, 0.3766, 0.2679], ["O", 0.0588, 0.634, 0.4255], ["Hf", 0.6871, 0.7047, 0.6588], ["Ge", 0.3854, 0.9245, 0.2686], ["N", 0.368, 0.8335, 0.6297], ["O", 0.0123, 0.2094, 0.8618], ["O", 0.6348, 0.2461, 0.706], ["O", 0.7634, 0.2587, 0.9442], ["O", 0.3484, 0.8251, 0.154], ["Hf", 0.2321, 0.2418, 0.5795], ["O", 0.286, 0.7032, 0.9591], ["Ge", 0.7995, 0.9178, 0.8384], ["Ge", 0.7148, 0.9509, 0.0921], ["O", 0.2661, 0.4632, 0.8923], ["Ge", 0.3485, 0.8398, 0.9989], ["N", 0.8653, 0.9334, 0.1249], ["Ge", 0.6522, 0.2288, 0.0446], ["O", 0.5212, 0.9953, 0.274], ["N", 0.8748, 0.7717, 0.5863], ["N", 0.0947, 0.1326, 0.2597], ["O", 0.2969, 0.5808, 0.6757], ["Hf", 0.3504, 0.1932, 0.0318], ["O", 0.2105, 0.6235, 0.2197], ["O", 0.6302, 0.4574, 0.3308], ["Hf", 0.0281, 0.0093, 0.1277], ["O", 0.9428, 0.6827, 0.1764], ["O", 0.5181, 0.2126, 0.9814], ["O", 0.0809, 0.6859, 0.7032], ["N", 0.2844, 0.2272, 0.4029], ["Hf", 0.5919, 0.1444, 0.336], ["O", 0.7182, 0.5861, 0.5216], ["N", 0.6765, 0.9301, 0.9401], ["Ge", 0.7637, 0.2562, 0.6274], ["O", 0.1217, 0.4732, 0.0846], ["O", 0.1288, 0.3991, 0.2957], ["Ge", 0.3785, 0.5103, 0.562], ["O", 0.871, 0.3208, 0.7151], ["O", 0.6057, 0.7852, 0.5164], ["N", 0.4069, 0.6246, 0.4631], ["Hf", 0.0395, 0.5554, 0.2287], ["O", 0.1936, 0.0947, 0.6643], ["O", 0.9377, 0.2744, 0.3171], ["Hf", 0.8273, 0.9418, 0.5249], ["O", 0.6738, 0.0991, 0.1269]]}, "structure_after_r2scan": {"lattice_angstrom": [[11.396, 0.236, -0.27], [0.236, 11.426, 0.187], [-0.27, 0.187, 11.573]], "sites_fractional": [["Hf", 0.1469, 0.3538, 0.8888], ["Hf", 0.9995, 0.1287, 0.6937], ["Ge", 0.4389, 0.7757, 0.497], ["O", 0.5299, 0.1787, 0.4717], ["O", 0.6651, 0.8416, 0.1699], ["Hf", 0.3814, 0.7237, 0.7536], ["O", 0.3088, 0.079, 0.1792], ["Ge", 0.9992, 0.1505, 0.3906], ["N", 0.4455, 0.801, 0.3332], ["O", 0.0898, 0.9668, 0.9807], ["O", 0.2377, 0.8986, 0.8352], ["Hf", 0.3292, 0.0797, 0.7929], ["O", 0.7103, 0.8648, 0.7361], ["Hf", 0.4981, 0.4146, 0.1903], ["N", 0.8116, 0.6014, 0.767], ["O", 0.1449, 0.3665, 0.7028], ["O", 0.4945, 0.0288, 0.7625], ["O", 0.6944, 0.9915, 0.4079], ["O", 0.6629, 0.3678, 0.1222], ["Ge", 0.6319, 0.4643, 0.4811], ["O", 0.7447, 0.3505, 0.5043], ["Ge", 0.9289, 0.7105, 0.7424], ["N", 0.3977, 0.0109, 0.9715], ["N", 0.8321, 0.7936, 0.3697], ["O", 0.2933, 0.2202, 0.8818], ["Hf", 0.6292, 0.8489, 0.3351], ["Hf", 0.272, 0.5472, 0.0365], ["Hf", 0.8945, 0.6307, 0.472], ["O", 0.371, 0.3891, 0.0685], ["Ge", 0.9161, 0.8161, 0.2393], ["Ge", 0.2551, 0.3818, 0.3681], ["O", 0.8663, 0.0604, 0.8325], ["O", 0.2944, 0.9752, 0.3701], ["N", 0.2458, 0.4361, 0.5129], ["O", 0.4371, 0.5872, 0.1438], ["O", 0.18, 0.2533, 0.0573], ["Ge", 0.0764, 0.8975, 0.8473], ["O", 0.7187, 0.2408, 0.315], ["O", 0.953, 0.1609, 0.0722], ["Hf", 0.0484, 0.2906, 0.1594], ["Ge", 0.8887, 0.4617, 0.7464], ["O", 0.9597, 0.0099, 0.428], ["O", 0.47, 0.8142, 0.895], ["O", 0.0654, 0.8624, 0.2486], ["Ge", 0.2481, 0.1148, 0.3178], ["Ge", 0.5331, 0.9586, 0.8953], ["O", 0.9147, 0.4138, 0.1426], ["Ge", 0.8982, 0.1764, 0.9279], ["O", 0.3702, 0.4553, 0.307], ["N", 0.5093, 0.414, 0.5644], ["Ge", 0.5074, 0.2544, 0.5957], ["O", 0.9521, 0.499, 0.6105], ["O", 0.3779, 0.2168, 0.6601], ["O", 0.8892, 0.5235, 0.333], ["O", 0.4752, 0.2404, 0.2149], ["Hf", 0.356, 0.6503, 0.2762], ["Hf", 0.1273, 0.5428, 0.6239], ["O", 0.5355, 0.6532, 0.7212], ["O", 0.9873, 0.4325, 0.8622], ["O", 0.0474, 0.2042, 0.5272], ["N", 0.9362, 0.8168, 0.8612], ["O", 0.0314, 0.9616, 0.7087], ["O", 0.8382, 0.1111, 0.5937], ["Hf", 0.7946, 0.3861, 0.2692], ["O", 0.0674, 0.6274, 0.478], ["Hf", 0.6826, 0.7061, 0.6618], ["Ge", 0.3793, 0.9308, 0.2498], ["N", 0.3696, 0.8285, 0.619], ["O", 0.0269, 0.2014, 0.8527], ["O", 0.6317, 0.2217, 0.6876], ["O", 0.7662, 0.2554, 0.9394], ["O", 0.3261, 0.8383, 0.1364], ["Hf", 0.2149, 0.2598, 0.5851], ["O", 0.2895, 0.7074, 0.9516], ["Ge", 0.8017, 0.916, 0.8465], ["Ge", 0.7254, 0.9612, 0.0997], ["O", 0.2493, 0.4843, 0.8835], ["Ge", 0.3363, 0.8548, 0.9792], ["N", 0.8765, 0.9432, 0.1417], ["Ge", 0.6585, 0.2362, 0.0415], ["O", 0.5206, 0.9921, 0.258], ["N", 0.8689, 0.7663, 0.5986], ["N", 0.0949, 0.1286, 0.2678], ["O", 0.308, 0.5795, 0.6741], ["Hf", 0.3642, 0.1996, 0.0506], ["O", 0.1984, 0.6196, 0.2018], ["O", 0.6263, 0.4689, 0.3265], ["Hf", 0.0442, 0.9972, 0.1395], ["O", 0.9329, 0.6897, 0.1594], ["O", 0.5227, 0.2204, 0.9768], ["O", 0.0787, 0.6659, 0.7368], ["N", 0.2771, 0.2301, 0.4127], ["Hf", 0.5929, 0.14, 0.3237], ["O", 0.7146, 0.5822, 0.5264], ["N", 0.6873, 0.9542, 0.947], ["Ge", 0.76, 0.2444, 0.617], ["O", 0.1108, 0.4719, 0.0607], ["O", 0.1239, 0.3993, 0.2832], ["Ge", 0.3788, 0.5143, 0.5549], ["O", 0.8588, 0.3072, 0.7168], ["O", 0.6032, 0.7905, 0.51], ["N", 0.4139, 0.6247, 0.4537], ["Hf", 0.0283, 0.5493, 0.1967], ["O", 0.1813, 0.1219, 0.6934], ["O", 0.9325, 0.2709, 0.3139], ["Hf", 0.8389, 0.9242, 0.5018], ["O", 0.6806, 0.1085, 0.1371]]}, "run_times": ["r²SCAN and HSE06 on the channel's crystal in our DFT code (4 atoms): 11 s on 16 vCPUs (Intel Xeon).", "melt, quench and vibrations of the glass with PET-MAD, 6 runs (107 atoms): 1,203 to 3,453 s each on 4 vCPUs (AMD EPYC, Intel Xeon).", "r²SCAN relaxation of the glass in our DFT code, 6 runs (107 atoms): 319 to 1,498 s each on 16 vCPUs (Intel Xeon).", "levels of the glass in our DFT code, once with HSE06 and twice with dielectric-dependent PBE0, 6 runs (107 atoms): 570 to 1,308 s each on 16 vCPUs (Intel Xeon).", "melt and quench of the insulator on the channel with PET-MAD, 10 runs (289 atoms): 1,263 to 2,540 s each on 16 vCPUs (AMD EPYC).", "r²SCAN relaxation of the stack in our DFT code, 10 runs (379 atoms): 479 to 1,422 s each on 16 vCPUs (Intel Xeon)."]}